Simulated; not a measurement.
{"formula": "Eu2Te4O11", "space_group": "C2/c", "property": "Bader charges", "method": {"name": "r²SCAN, with Bader's analysis of the density", "program": "our DFT code", "known_error": "In our tests on over 100 crystals, our DFT code's and VASP's mean charges of an element differed by 0.01 e in the median, and by about 0.3 e at most, in perchlorates, where our DFT code's match a calculation with all the electrons."}, "notes": ["A Bader charge is not an oxidation state: in a salt it's usually smaller, and in an alloy it also counts how the atoms share the space.", "Our own script averages the atoms' charges, and gives any maximum of the density on a bond between two like atoms of a non-metal or metalloid to those atoms.", "The values leave out spin–orbit coupling.", "The remaining notes are on the crystal's structure and ground state.", "r²SCAN puts Eu's filled 4f levels too high, which narrows the gap of a compound of divalent Eu or closes it, and its volume can be 5% too small. It also binds trivalent Eu too weakly, by about 0.6 eV for each Eu atom beyond its usual error, in our test against measurement.", "Beside the open 4f shell of trivalent Ce, Eu or Yb, the gap in r²SCAN usually opens at the 4f levels, and was 4 to 8 times too narrow in our tests on five oxides.", "r²SCAN can choose the wrong magnetic order, or give one to a crystal that really has none."], "caution": "The crystal's structure or ground state is in some doubt; see the notes after the results.", "structure": {"cell": {"a": 12.555, "b": 5.208, "c": 16.286, "beta": 105.61}, "sites": [["Eu", "8f", 0.1189, 0.2462, 0.0373], ["Te", "8f", 0.1193, 0.2222, 0.6998], ["Te", "8f", 0.1312, 0.2214, 0.3745], ["O", "4e", 0, 0.6486, 0.25], ["O", "8f", 0.023, 0.0866, 0.5988], ["O", "8f", 0.0715, 0.3873, 0.4537], ["O", "8f", 0.1473, 0.4495, 0.1694], ["O", "8f", 0.2087, 0.0386, 0.9463], ["O", "8f", 0.2461, 0.0657, 0.6263]], "relaxed_in": "r²SCAN", "starting_structure": "a measured one from the Crystallography Open Database"}, "values": {"mean_charges_e": {"Eu": 2.2, "Te": 2.35, "O": -1.25}, "mean_basin_volumes_Å3": {"Eu": 14.5, "Te": 17.9, "O": 14.2}}, "ground_state": {"method": "r²SCAN", "program": "our DFT code", "energy_above_hull_meV_per_atom": 0, "magnetic_order": "ferromagnetic", "kind_of_order_is_decided_in_this_method": false}, "notes_on_the_results": {"notes": ["The remaining notes are on the crystal's structure and ground state.", "Its Eu has a moment of about 6 μB, which marks it as trivalent, or nearly so. The real trivalent ion has no moment in its ground state, since its orbital moment, which is left out here, cancels its spin. r²SCAN also puts its one empty majority-spin 4f level at or just above the Fermi level, which closes any real gap or makes it far too narrow.", "The magnetic order is undecided, since the lowest states are too close to rank with confidence.", "The gap depends on the order: in r²SCAN and on the same k-points, another state, with opposed spins and no net moment, has a gap that is 0.06 eV wider.", "The ground state's band edges weren't searched for again with spin–orbit coupling, so its gap with that may be too wide."]}, "run_times": {"this_property": ["Our DFT code, r²SCAN single point with Bader charges (34 atoms, 120 k-points, spin-polarised): 6.1 min on 16 vCPUs (AMD EPYC)."]}}